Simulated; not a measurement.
{"reaction": "Mo(NEt2)4 → Mo(NEt2)3 + NEt2", "what": "Loss of NEt2 from tetrakis(diethylamido)molybdenum as a radical, in the gas", "ligands": {"NEt2": "diethylamido"}, "about": "Each species is calculated as one uncharged molecule in vacuum, in its lowest form found, whatever its form in a real solid, liquid or vapour. Molecules are chosen to fill series, and some have never been made.", "series": ["Loss of NEt2 from M(NEt2)4 as a radical, in the gas", "Loss of X from MoX4 as a radical, in the gas", "Loss of NEt2 from Mo(NEt2)ₙ as a radical, in the gas"], "method": {"program": "The DFT code, in Gaussian basis sets, with all electrons and scalar relativity (X2C).", "structures": "Shapes, conformers and spins were searched with the learned potential OrbMol-v2. The lowest few of each spin were then relaxed in PBE0-D3(BJ), which also gave the harmonic vibrations. That used x2c-TZVPPall on C and H, and the energies' basis on other atoms.", "energies": "Single points on those structures, each with a search for lower electronic states, in x2c-TZVPPall (quadruple zeta from K on) with added diffuse functions, and with no counterpoise correction. Open shells are unrestricted, and so is a singlet where that lowers it. Each species has the spin that is lowest in ωB97M-V, which is the main method. ωB97M(2) is a double hybrid. Its second-order term can fail badly for a partly filled d shell, above all in the first row.", "thermal_terms": "An ideal gas at 1 bar, of rigid rotors with PBE0-D3(BJ)'s unscaled harmonic vibrations. The entropy of modes under about 100 cm⁻¹ is damped by Grimme's formula. Only one conformer counts, so entropies and free energies of floppy molecules are rough. All the methods share these terms, and the spin–orbit shift.", "charges_and_bond_orders": "Intrinsic charges and spin populations come from the DFT code's own form of intrinsic atomic orbitals, and bond orders are Wiberg–Mayer indices in similar orbitals.", "spin_orbit_coupling": "Its shift is that of self-consistent two-component PBE0, in a triple-zeta basis with spin–orbit core potentials on heavy atoms. A light degenerate radical has its first-order lowering instead, and a free F, Cl or Br atom has its hydride's shift plus that lowering (an atom's from the DFT code's built-in PBE atom)."}, "check_against_measurements": "This reaction counts as unchecked, as the check had too few cases like it. On 30 measured transition metals' bond enthalpies (nearly all to F, Cl or methyl, and none of them to Zr or Hf), ωB97M-V is off by a mean of 18 kJ/mol (4.8%), and passes the marks that were set beforehand.", "check_of_the_search": "Of 139 random reactions that were searched again, with 2.5 times the effort and other random starts, 0 of 263 species and 2 of 32 saddles came out over 4 kJ/mol lower. The largest fall in a barrier was 41 kJ/mol (13%). The reaction enthalpies moved by a mean of 0.1 kJ/mol (0.04%). That leaves out 1 whose repeat hadn't ended.", "products_less_reactants": {"enthalpy_at_298_K_kJ_per_mol": {"ωB97M-V": 264.8, "PBE0-D3(BJ)": 250.6, "r²SCAN-D4": 245.3, "ωB97M(2)": 295.9}, "agreement": "The 4 values agree on its sign. They span 51 kJ/mol, or 19% of ωB97M-V's.", "its_parts_kJ_per_mol": {"ωB97M-V electronic energy": 279.9, "spin–orbit shift": 0.0, "PBE0-D3(BJ) zero-point energy": -15.9, "heating to 298 K": 0.8}, "PBE0-D3(BJ)_entropy_at_298_K_J_per_mol_K": 209, "ωB97M-V_Gibbs_energy_at_1_bar_kJ_per_mol": {"298 K": 202, "500 K": 156, "700 K": 110}, "D3(BJ)_dispersion's_part_of_PBE0's_value_kJ_per_mol": 33.3}, "the_broken_bond_in_PBE0-D3(BJ)": {"ligand": "NEt2", "distances_Å": {"Mo–N": 1.936}, "bond_order": 1.0, "relaxed_force_constant_N_per_m": 335, "ligand's_intrinsic_charge_e": -0.28, "ligand's_Bader_charge_e": -0.47, "electronic_energy_to_part_the_unrelaxed_fragments_kJ_per_mol": 382, "their_relaxation_afterwards_kJ_per_mol": {"the rest": -100, "the ligand": -17}}, "ceilings_on_the_rate": {"method": "A rough ceiling, as no path was searched: the equilibrium constant, times the rate at which the two products would rejoin if every collision of hard spheres 5 Å across did so, and at most kT/h. A barrier to rejoining, a change of spin or the need to line up makes the real rate lower, perhaps by powers of ten. It's the forward rate alone, in the high-pressure limit, so a small molecule at a reactor's pressure can be far slower, and a surface far faster. The rates aren't checked against measurements, and an error of 10 kJ/mol changes one 8-fold at 300 °C. The methods share their entropies, whose error can be tenfold too, and isn't in the spread.", "200 °C": {"log10_of_the_rate_per_s": {"ωB97M-V": -8.3, "PBE0-D3(BJ)": -6.7, "r²SCAN-D4": -6.1, "ωB97M(2)": -11.7}, "spread_across_methods_in_powers_of_ten": 5.6, "in_ωB97M-V": {"set_by": "the products' parting", "ΔH_kJ_per_mol": 263, "log10_of_the_prefactor_of_exp(−ΔH/RT)_per_s": 20.8}}, "300 °C": {"log10_of_the_rate_per_s": {"ωB97M-V": -3.1, "PBE0-D3(BJ)": -1.8, "r²SCAN-D4": -1.3, "ωB97M(2)": -5.9}, "spread_across_methods_in_powers_of_ten": 4.6, "in_ωB97M-V": {"set_by": "the products' parting", "ΔH_kJ_per_mol": 262, "log10_of_the_prefactor_of_exp(−ΔH/RT)_per_s": 20.8}}, "400 °C": {"log10_of_the_rate_per_s": {"ωB97M-V": 0.6, "PBE0-D3(BJ)": 1.7, "r²SCAN-D4": 2.1, "ωB97M(2)": -1.8}, "spread_across_methods_in_powers_of_ten": 3.9, "in_ωB97M-V": {"set_by": "the products' parting", "ΔH_kJ_per_mol": 260, "log10_of_the_prefactor_of_exp(−ΔH/RT)_per_s": 20.8}}}, "species": [{"species": "Mo(NEt2)4", "name": "tetrakis(diethylamido)molybdenum", "formula": "C16H40MoN4", "spin": "singlet", "spins_tried": ["singlet", "triplet"], "starts_relaxed": {"by the learned potential": 142, "by DFT, until clearly higher": 4}, "in_PBE0-D3(BJ)": {"bonds_to_the_centre": [{"ligand": "NEt2", "count": 4, "distances_Å": {"Mo–N": 1.936}, "bond_order": 1.0, "relaxed_force_constant_N_per_m": 335, "ligand's_intrinsic_charge_e": -0.28}], "angles_degrees": {"N–Mo–N": [107, 111]}, "centre's_charge_e": {"intrinsic": 1.1, "Bader": 1.89}, "dipole_moment_D": 0.0, "highest_filled_level_eV": -3.87, "orbital_gap_eV": 3.61, "zero_point_energy_kJ_per_mol": 1457.5, "entropy_at_298_K_J_per_mol_K": 782, "strongest_harmonic_infrared_bands_[cm⁻¹,km/mol]": [[1037, 221], [2986, 238], [2997, 205], [3047, 260], [3124, 463]], "atoms_Å": "Mo 0.000 0.000 0.000; C -2.681 1.999 -2.007; C -2.165 0.568 -1.944; N -0.733 0.443 -1.737; C 0.093 1.015 -2.785; C -0.028 0.296 -4.120; H -3.771 2.007 -2.079; H -2.292 2.538 -2.873; H -2.391 2.549 -1.109; H -2.658 0.048 -1.118; H -2.466 0.034 -2.856; H 1.132 0.965 -2.447; H -0.128 2.082 -2.933; H 0.192 -0.767 -4.006; H 0.673 0.716 -4.845; H -1.031 0.389 -4.541; C 2.250 -3.080 -0.794; C 2.150 -1.625 -1.232; N 1.800 -0.691 -0.176; C 2.756 -0.609 0.914; C 4.099 -0.022 0.507; H 2.432 -3.724 -1.656; H 3.067 -3.241 -0.087; H 1.322 -3.399 -0.315; H 1.384 -1.539 -2.007; H 3.093 -1.324 -1.709; H 2.313 0.021 1.691; H 2.922 -1.592 1.377; H 4.620 -0.659 -0.210; H 4.747 0.090 1.379; H 3.966 0.961 0.049; C -0.147 -2.774 2.730; C -0.997 -1.589 2.294; N -1.058 -1.375 0.859; C -1.657 -2.460 0.101; C -3.139 -2.657 0.382; H -0.084 -2.816 3.819; H 0.865 -2.685 2.330; H -0.562 -3.724 2.389; H -2.010 -1.697 2.706; H -0.591 -0.677 2.740; H -1.524 -2.229 -0.960; H -1.131 -3.409 0.275; H -3.319 -2.970 1.412; H -3.689 -1.729 0.211; H -3.552 -3.427 -0.273; C 0.580 3.856 0.074; C 1.014 2.642 0.883; N -0.008 1.624 1.054; C -1.195 2.058 1.770; C -0.937 2.403 3.229; H 1.426 4.530 -0.082; H -0.203 4.426 0.576; H 0.201 3.549 -0.903; H 1.863 2.166 0.384; H 1.389 2.972 1.861; H -1.667 2.921 1.278; H -1.923 1.244 1.720; H -1.874 2.642 3.736; H -0.278 3.266 3.332; H -0.472 1.561 3.746"}}, {"species": "Mo(NEt2)3", "name": "tris(diethylamido)molybdenum", "formula": "C12H30MoN3", "spin": "quartet", "⟨S²⟩_in_ωB97M-V": 3.765, "spins_tried": ["doublet", "quartet"], "electronic_energies_of_other_low_spins_over_this_one_kJ_per_mol": {"doublet": {"ωB97M-V": 57.5, "PBE0-D3(BJ)": 70.0, "r²SCAN-D4": 58.8, "ωB97M(2)": 43.9}}, "starts_relaxed": {"by the learned potential": 118, "by DFT, until clearly higher": 4}, "in_PBE0-D3(BJ)": {"bonds_to_the_centre": [{"ligand": "NEt2", "count": 3, "distances_Å": {"Mo–N": 1.978}, "bond_order": 0.86, "relaxed_force_constant_N_per_m": 288, "ligand's_intrinsic_charge_e": -0.35}], "angles_degrees": {"N–Mo–N": [120]}, "centre's_charge_e": {"intrinsic": 1.06, "Bader": 1.61}, "centre's_intrinsic_spin_population": 3.02, "dipole_moment_D": 0.0, "highest_filled_level_eV": -5.29, "orbital_gap_eV": 4.76, "zero_point_energy_kJ_per_mol": 1089.1, "entropy_at_298_K_J_per_mol_K": 653, "strongest_harmonic_infrared_bands_[cm⁻¹,km/mol]": [[1178, 138], [1211, 371], [2954, 787], [2968, 294], [3118, 375]], "atoms_Å": "Mo 0.000 0.000 0.000; C 1.676 1.559 -2.252; C 2.409 1.620 -0.929; N 1.753 0.906 0.146; C 2.561 0.953 1.345; C 1.917 0.304 2.550; H 2.244 2.083 -3.023; H 1.536 0.524 -2.576; H 0.694 2.032 -2.184; H 3.423 1.213 -1.068; H 2.551 2.675 -0.642; H 3.538 0.478 1.155; H 2.787 2.004 1.588; H 0.954 0.766 2.778; H 2.560 0.411 3.426; H 1.754 -0.764 2.388; C -1.660 -1.416 2.352; C -2.214 -0.031 2.095; N -1.556 0.677 1.017; C -2.200 1.953 0.792; C -1.530 2.805 -0.264; H -0.614 -1.375 2.664; H -1.726 -2.039 1.457; H -2.224 -1.906 3.149; H -3.289 -0.116 1.871; H -2.152 0.561 3.023; H -3.255 1.794 0.513; H -2.226 2.517 1.737; H -0.485 2.997 -0.009; H -2.040 3.766 -0.354; H -1.560 2.322 -1.244; C -1.776 -0.360 -2.647; C -1.000 -1.630 -2.372; N -0.196 -1.583 -1.169; C 0.443 -2.862 -0.944; C 1.374 -2.886 0.249; H -2.439 -0.115 -1.813; H -1.107 0.487 -2.813; H -2.388 -0.479 -3.544; H -1.710 -2.469 -2.298; H -0.360 -1.859 -3.239; H 1.013 -3.146 -1.843; H -0.324 -3.644 -0.821; H 2.159 -2.133 0.150; H 0.833 -2.696 1.179; H 1.850 -3.864 0.337"}}, {"species": "NEt2", "name": "diethylaminyl radical", "formula": "C4H10N", "smiles": "CC[N]CC", "spin": "doublet", "⟨S²⟩_in_ωB97M-V": 0.754}], "run_times": ["search over shapes, conformers and spins, with the learned potential OrbMol-v2, 3 runs (15 to 61 atoms): 29 to 4,642 s each on 4 vCPUs (AMD EPYC).", "PBE0-D3(BJ) relaxations and vibrations, in the DFT code (61 atoms): 2,162 s on 32 vCPUs (AMD EPYC).", "single points in four functionals, with PBE0's charges and bond orders, in the DFT code (61 atoms): 1,629 s on 32 vCPUs (AMD EPYC).", "PBE0-D3(BJ) relaxations and vibrations, in the DFT code (46 atoms): 14,528 s on 16 vCPUs (AMD EPYC).", "single points in four functionals, with PBE0's charges and bond orders, in the DFT code, 2 runs (46 atoms): 607 to 1,147 s each on 16 vCPUs (AMD EPYC).", "PBE0-D3(BJ) relaxations and vibrations, in the DFT code (15 atoms): 48 s on 4 vCPUs (AMD EPYC).", "single points in four functionals, with PBE0's charges and bond orders, in the DFT code (15 atoms): 64 s on 4 vCPUs (AMD EPYC).", "PBE0 single points without and with spin–orbit coupling, in the DFT code (61 atoms): 93 s on 32 vCPUs (AMD EPYC).", "PBE0 single points without and with spin–orbit coupling, in the DFT code (46 atoms): 318 s on 16 vCPUs (AMD EPYC).", "PBE0 single points without and with spin–orbit coupling, in the DFT code (15 atoms): 57 s on 4 vCPUs (AMD EPYC).", "PBE0-D3(BJ) single points of the two unrelaxed fragments, in the DFT code (46 atoms): 59 s on 16 vCPUs (AMD EPYC)."]}